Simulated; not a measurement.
{"formula": "K2Si2O5", "space_group": "Cc", "property": "relaxed structure and ground state", "method": {"name": "r²SCAN+rVV10", "program": "dft", "in_general": "The crystal is relaxed with density functional theory in a plane-wave PAW code, using r²SCAN+rVV10, with spin. That is r²SCAN, a meta-GGA functional, with the nonlocal rVV10 term for dispersion forces. DFT starts from a learned potential's guess (PET-MAD or PET-OMat) where that lies near the starting structure, and from the starting structure too where the guess goes far. A few collinear magnetic orders are tried wherever a moment survives, and the relaxation keeps the starting symmetry unless such an order lowers it. All this is at 0 K, for perfectly ordered crystals, without zero-point energy, spin–orbit coupling or a Hubbard U."}, "values": {"volume_Å3_per_atom": 14.93, "density_g_per_cm3": 2.65, "formation_energy_eV_per_atom": -2.773, "cohesive_energy_eV_per_atom": 5.63, "band_gap_eV": 5.07, "least_direct_gap_eV": 5.07, "magnetic_order": "none"}, "structure": {"cell": {"a": 16.17, "b": 11.224, "c": 9.866, "beta": 115.75}, "sites": [["K", "4a", 0, 0.0148, 0], ["K", "4a", 0.0118, 0.2428, 0.7666], ["K", "4a", 0.0526, 0.4788, 0.9572], ["K", "4a", 0.1507, 0.2263, 0.6091], ["K", "4a", 0.2985, 0.2336, 0.0063], ["K", "4a", 0.3546, 0.2421, 0.4179], ["Si", "4a", 0.0987, 0.2702, 0.2232], ["Si", "4a", 0.1906, 0.0229, 0.3648], ["Si", "4a", 0.2153, 0.4853, 0.8089], ["Si", "4a", 0.3187, 0.0191, 0.7091], ["Si", "4a", 0.3369, 0.4834, 0.6498], ["Si", "4a", 0.4377, 0.2517, 0.8081], ["O", "4a", 0.0335, 0.3022, 0.3094], ["O", "4a", 0.0407, 0.2434, 0.0519], ["O", "4a", 0.1084, 0.0611, 0.7721], ["O", "4a", 0.1518, 0.3856, 0.8247], ["O", "4a", 0.1653, 0.3863, 0.2495], ["O", "4a", 0.1709, 0.1668, 0.329], ["O", "4a", 0.2244, 0.0123, 0.5487], ["O", "4a", 0.2485, 0.439, 0.68], ["O", "4a", 0.2831, 0.0109, 0.8424], ["O", "4a", 0.3061, 0.4853, 0.4669], ["O", "4a", 0.3539, 0.1579, 0.7121], ["O", "4a", 0.3749, 0.3947, 0.2295], ["O", "4a", 0.3915, 0.0808, 0.2328], ["O", "4a", 0.4119, 0.3727, 0.7031], ["O", "4a", 0.4541, 0.2736, 0.9747]], "relaxed_in": "r²SCAN+rVV10", "starting_structure": "a measured one from the Crystallography Open Database", "before_relaxation": {"space_group": "Cc", "cell": {"a": 16.322, "b": 11.243, "c": 9.919, "beta": 115.97}, "sites": [["K", "4a", 0, 0.0149, 0], ["K", "4a", 0.0161, 0.2396, 0.7638], ["K", "4a", 0.0547, 0.4792, 0.95], ["K", "4a", 0.1553, 0.2254, 0.6055], ["K", "4a", 0.3037, 0.2333, 0.0013], ["K", "4a", 0.3578, 0.2432, 0.4129], ["Si", "4a", 0.1009, 0.27, 0.2184], ["Si", "4a", 0.1951, 0.0246, 0.3571], ["Si", "4a", 0.2157, 0.486, 0.8062], ["Si", "4a", 0.3231, 0.0186, 0.7031], ["Si", "4a", 0.3374, 0.4822, 0.6475], ["Si", "4a", 0.4413, 0.2522, 0.8048], ["O", "4a", 0.0373, 0.2969, 0.3052], ["O", "4a", 0.0428, 0.2431, 0.0485], ["O", "4a", 0.1147, 0.0592, 0.7687], ["O", "4a", 0.1551, 0.384, 0.8209], ["O", "4a", 0.1637, 0.3885, 0.2445], ["O", "4a", 0.1739, 0.1672, 0.3204], ["O", "4a", 0.2318, 0.0157, 0.5409], ["O", "4a", 0.2513, 0.4411, 0.6821], ["O", "4a", 0.2847, 0.0087, 0.8315], ["O", "4a", 0.3049, 0.4824, 0.4651], ["O", "4a", 0.3608, 0.1557, 0.713], ["O", "4a", 0.3781, 0.3965, 0.2247], ["O", "4a", 0.3949, 0.0816, 0.2278], ["O", "4a", 0.411, 0.3718, 0.6987], ["O", "4a", 0.4587, 0.2742, 0.9705]]}}, "measured": ["Measured at 150 K: a = 16.322 Å, b = 11.243 Å, c = 9.919 Å and β = 115.97° (Acta Crystallographica B, 1998; COD 2003026). The relaxed volume is 1.4% smaller. In the measured cell, the relaxed fractional coordinates put every atom within 0.11 Å of its measured place."], "notes_on_the_results": {"notes": ["Relaxed K₂Si₂O₅: space group Cc, 54 atoms in the primitive cell, 14.93 Å³ per atom, 2.65 g/cm³", "Neighbours: K1 has 9 O at 2.63 to 3.46 Å, 2 Si at 3.33 and 3.41 Å and 3 K (1 at 3.46, 1 at 3.48 and 1 at 3.50 Å) [1 more O at 3.65 Å]. K2 has 6 O at 2.55 to 2.69 Å [KO₆ octahedron, angles 84 to 99°]. K3 has 6 O at 2.67 to 3.11 Å [4 more O at 3.60 to 3.71 Å]. K4 has 8 O at 2.73 to 3.08 Å [1 more O at 3.38 Å]. K5 has 7 O at 2.70 to 3.19 Å [2 more O at 3.49 to 3.52 Å]. K6 has 9 O at 2.65 to 3.21 Å [1 more O at 3.72 Å]. Si1, Si2, Si3, Si4, Si5 and Si6 have 4 O at 1.56 to 1.66 Å [SiO₄ tetrahedron, angles 101 to 118°]. O1, O6, O8, O9 and O11 have 2 Si at 1.65 to 1.66 Å (129 to 147° apart) and 2 K at 2.78 to 3.11 Å. O2, O4, O12, O13 and O15 have 1 Si at 1.56 to 1.57 Å and 4 K at 2.59 to 2.86 Å. O3 has 1 Si at 1.56 Å and 5 K (3 at 2.55 to 2.73 and 2 at 3.44 to 3.52 Å). O5 has 2 Si at 1.63 and 1.64 Å (161° apart) and 2 K at 2.85 and 3.21 Å. O7, O10 and O14 have 2 Si at 1.64 to 1.66 Å (139 to 141° apart) and 3 K at 2.86 to 3.46 Å. The shortest Si–Si distance is 3.00 Å and K–K 3.15 Å.", "Formation energy: −2.773 eV per atom, from bcc K (space group Im-3m), Si (space group Fd-3m) and O₂ molecules.", "Cohesive energy: 5.63 eV per atom, from free atoms. The elements' own are K 0.92, Si 4.82, O 2.85. The calculated values leave out spin–orbit coupling, which hardly changes the cohesive energy of this crystal. That estimate has only the changes in the elements' own cohesive energies.", "Magnetism: no moments survive from a start with parallel spins.", "Band gap (r²SCAN+rVV10): 5.07 eV, direct, at Γ."]}, "run_times": {"this_calculation": ["The learned potential PET-MAD, first guess at the structure, which DFT may not use (54 atoms): 21 s on 4 vCPUs (AMD EPYC).", "r²SCAN+rVV10 single point, 2 runs (54 atoms): 25 s (12 k-points, spin-polarised) and 35 s (48 k-points) on 16 vCPUs.", "r²SCAN+rVV10 relaxation (54 atoms, 12 k-points, 6 steps): 41 s on 16 vCPUs (AMD EPYC).", "r²SCAN+rVV10 single point with band energies, 2 runs (54 atoms, 12 k-points): 16 s (bands at 5 k-points) and 2.3 min (bands at 53 k-points) on 16 vCPUs (Intel Xeon).", "Together these used 69 vCPU-minutes."]}}